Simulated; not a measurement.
{"formula": "LaV2O6(IO3)", "space_group": "Pbcm", "property": "point defect", "of": {"defect": "interstitial La"}, "method": {"name": "HSE06 supercell at one k-point, with the atoms held where r²SCAN left them after a search in PBEsol, and corrected for its size", "program": "VASP 6.6.1, with our DFT code for the band gap and the permittivities, and pydefect 0.10.1 for the correction"}, "notes": ["Charges from +3 to −1 were calculated, in a supercell of 104 atoms whose images lie 10.2 Å apart. There, at one mean-value k-point, away from Γ, VASP relaxed 15 defect structures with PBEsol, and then, with r²SCAN, the best at each charge that the defect held. A relaxation stops, often at its first step in the second functional, once it is predicted to gain under 4 meV more in the first or 8 meV in the second, and that gain is counted. One that runs out of steps may have up to 50 meV left. The size correction (after Kumagai and Oba) uses a static permittivity of 12 to 22 by axis.", "Where La has a partly filled d or f shell, its levels are less sure, since its structures and spins come from semilocal functionals, and a hybrid too can misplace such a shell.", "Each charge's spin was chosen at a k-point that splits degenerate levels, and in PBEsol unless another came close there, so a higher one may be the true one. Only its likeliest places were calculated, so a lower one may have been missed. Only the nearest neighbours are listed, so longer bonds may be left out.", "In such a compound of V, HSE06's gap may be too wide as well as too narrow, and the levels' depths err with it.", "The remaining notes are on the crystal's structure and ground state.", "In our tests on thirteen oxides of pentavalent V, the gap in r²SCAN was from 13% narrower than the measured one to 30% wider, and more often wider."], "caution": "Some of these results are doubtful; see the notes after them.", "values": {"host_band_gap_eV": 3.95, "stable_charges": null, "transition_levels": [{"charges": "+3/+2", "above_valence_band_eV": 2.45, "below_conduction_band_eV": 1.5}, {"charges": "+2/0", "above_valence_band_eV": null, "below_conduction_band_eV": null}]}, "structure": {"cell": {"a": 7.105, "b": 14.63, "c": 7.285}, "sites": [["La", "4d", 0.1521, 0.0485, 0.25], ["V", "4c", 0.4726, 0.25, 0], ["V", "4d", 0.1789, 0.7711, 0.25], ["I", "4d", 0.2961, 0.4421, 0.25], ["O", "4c", 0.7442, 0.25, 0], ["O", "4d", 0.0095, 0.6951, 0.25], ["O", "4d", 0.0833, 0.8735, 0.25], ["O", "4d", 0.4619, 0.7768, 0.25], ["O", "4d", 0.4773, 0.9953, 0.25], ["O", "8e", 0.1761, 0.5082, 0.0718], ["O", "8e", 0.3404, 0.1591, 0.0416]], "relaxed_in": "r²SCAN", "starting_structure": "a measured one from the Crystallography Open Database"}, "ground_state": {"method": "r²SCAN", "program": "our DFT code", "energy_above_hull_meV_per_atom": 0, "magnetic_order": "none"}, "notes_on_the_results": {"notes": ["VASP then ran HSE06 on four of the defect's structures and on the perfect cell, with the atoms held. Those are the states that were stable in r²SCAN or might become so, with any other spin that lay lowest in PBEsol but that neither of the two could hold, and the hybrid hasn't tested any other charge. The valence-band top is the perfect cell's highest level, moved by r²SCAN's step from its k-point to the true top, and the gap of 4.0 eV is HSE06's by our DFT code. These values leave out spin–orbit coupling, which hardly changes the ground state's gap.", "A carrier that is widely spread in r²SCAN isn't shown to be localised in the hybrid. In so small a cell its exchange with itself and the size correction then make its level too deep, so that isn't settled.", "As the Fermi level rises through the gap, the defect's charge seems to go from +3 to +2, then 0. (+3/+2) lies 2.45 eV above the valence-band top and 1.50 eV below the conduction-band bottom. (+2/0) isn't settled, and came out 2.88 eV above the valence-band top and 1.07 eV below the conduction-band bottom. It takes more than one electron at once (negative U), and there the charge +1 lies 0.48 eV higher. No negative state was found to be stable in the gap.", "Counting from the valence-band top, the study from r²SCAN's energies, in the same gap, has (+3/+2) at 2.45 eV; (+2/0) at 3.43 eV. Not all of that study's levels are settled.", "At a charge of +3, it has 7 O at 2.35 to 2.73 Å. At a charge of +2, with one unpaired electron and 66% of the atoms' spin on one V, it has 7 O at 2.36 to 2.70 Å. At a charge of 0, with one unpaired electron and 86% of the atoms' spin on three V, it has 7 O at 2.24 to 2.73 Å, and one O atom has moved 0.8 Å off its site.", "At a charge of +1, HSE06 leaves a force of 3.0 eV/Å, net of any in the perfect cell, on an atom of a localised state that misses being stable by 0.48 eV, so that state might gain up to some tenths of an eV by relaxing."], "on_the_method": {"known_error": "This sort of defect wasn't checked systematically, but donors' levels deeper than 0.1 eV were 0.3 eV from measured ones on average, and anion vacancies' 0.5 eV."}}, "run_times": {"this_property": ["Our DFT code, r²SCAN single point (52 atoms, 18 k-points): 28 s on 4 vCPUs (AMD EPYC).", "Our DFT code, HSE06 single point with band energies (52 atoms, 18 k-points, bands at 1 k-point): 7.7 min on 32 vCPUs (AMD EPYC).", "Our DFT code, r²SCAN single point with band energies (52 atoms, 24 k-points, bands at 4 k-points): 16 s on 16 vCPUs (AMD EPYC).", "Our DFT code, r²SCAN DFPT Γ-point phonons, permittivity and Born charges with their ground state (52 atoms, 24 k-points, further k-points of its own for the field's response): 6.4 min on 16 vCPUs (AMD EPYC).", "pydefect, finite-size charge corrections, 20 runs: 2 to 5 s each on 4 vCPUs, summing to 51 s.", "Its runs, timed or not, include those on the perfect crystal, and the semilocal search for the defect's structures."]}}